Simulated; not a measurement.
{"formula": "PrNi2As2", "space_group": "I4/mmm", "property": "plasma frequency and Fermi velocity", "method": {"name": "r²SCAN", "program": "Our DFT code and BoltzTraP2 26.3.1", "known_error": "In our tests on 28 metals, its plasma frequencies missed the measured ones by 13% in the median and were mostly too high, most of all in the magnets Fe and FeSn, at 1.7 and 2.6 times the measured."}, "notes": ["BoltzTraP2 interpolated the bands from 525 irreducible k-points. The sums over the Fermi surface are at 300 K, without spin–orbit coupling. The plasma frequency is Drude's, unscreened. All electrons are taken to have one mean free path λ, which isn't calculated. Correlations that make electrons heavier are left out.", "The remaining notes are on the crystal's structure and ground state.", "A real form can lie above another if it is made at high pressure or temperature. DFT can also misrank two forms, as r²SCAN puts rutile above anatase, and hcp Co above bcc.", "Pr is calculated as trivalent, with its 4f electrons held in the core, so their moment and levels are left out. Its PAW file is pslibrary's, regenerated with an added f projector that was set by agreement with VASP."], "caution": "The crystal's structure or ground state is in some doubt; see the notes after the results.", "values": {"plasma_frequency_eV": 4.46, "rms_fermi_velocity_1e5_m_per_s": 5.76, "resistivity_times_mean_free_path_1e-16_ohm_m2": 14.8, "lowest_plasma_frequency_eV": 4.17, "highest_plasma_frequency_eV": 4.99, "resistivity_times_mean_free_path_along_best_axis_1e-16_ohm_m2": 12.1, "resistivity_times_mean_free_path_along_worst_axis_1e-16_ohm_m2": 16.8}, "structure": {"cell": {"a": 4.099, "c": 10.04}, "sites": [["Pr", "2a", 0, 0, 0], ["Ni", "4d", 0, 0.5, 0.25], ["As", "4e", 0, 0, 0.365]], "relaxed_in": "r²SCAN", "starting_structure": "a calculated one from the Materials Project"}, "ground_state": {"method": "r²SCAN", "program": "our DFT code", "energy_above_hull_meV_per_atom": 22, "magnetic_order_without_4f_moments": "none"}, "notes_on_the_results": {"notes": ["The plasma frequency is 4.17 eV in the ab plane and 4.99 along c, with a root mean square of 4.46. On their own k-mesh, these sums have 0.39 states per eV and atom at the Fermi level.", "The resistivity times λ is 16.8 × 10⁻¹⁶ Ω m² in the ab plane and 12.1 along c, with a harmonic mean of 14.8.", "The remaining notes are on the crystal's structure and ground state.", "The crystal lies 22 meV per atom above another structure of this formula, one from the Materials Project in space group P4/nmm."]}, "run_times": {"this_property": ["Our DFT code, r²SCAN single point with band energies, 4 runs (5 atoms, 512 k-points): from 13 s (bands at 89 k-points) to 18 s (bands at 320 k-points) on 4 vCPUs (AMD EPYC), summing to 63 s.", "Our DFT code, r²SCAN single point with band energies (5 atoms, 512 k-points, bands at 525 k-points): 12 s on 16 vCPUs (AMD EPYC).", "BoltzTraP2, band interpolation and Boltzmann transport, 3 runs (5 atoms, 4 bands): from 5 s (89 irreducible k-points) to 7 s (525 irreducible k-points) on 4 vCPUs (AMD EPYC), summing to 18 s.", "Together these used 8.6 vCPU-minutes."]}}